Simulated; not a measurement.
{"formula": "PtO2", "space_group": "P-3m1", "property": "electronic permittivity and Born charges", "method": {"name": "HSE06 perturbation theory, with the ions held, on the structure from r²SCAN+rVV10", "program": "dft", "known_error": "In our tests of HSE06 on 19 crystals without moments, the electronic permittivity was typically 2% from the measured one, and at worst 35% too low."}, "notes": ["The indices and the reflectance, at normal incidence, hold well below the gap and above the vibrations, and the polarisability is by Clausius and Mossotti's relation. A single permittivity is a mean over directions, and the single index and the reflectance follow from the mean electronic permittivity. The principal indices are listed lowest first, and the birefringence is their spread.", "Tensors have x along a and y in the plane of a and b, and a Born tensor is that of the atom at its site's listed position, with a row for each direction of the field.", "The structure's stability wasn't tested in HSE06.", "The values leave out spin–orbit coupling.", "The remaining notes are on the crystal's structure and ground state.", "A real form can lie above another if it is made at high pressure or temperature. DFT can also misrank two forms, as r²SCAN puts rutile above anatase, and hcp Co above bcc.", "In our tests on compounds of Rh, Ir, Pd, Pt or Au with oxygen or a halogen, the gap in r²SCAN+rVV10 was typically 30 to 50% narrower than HSE06's, which may itself be too wide."], "structure": {"cell": {"a": 3.122, "c": 4.024}, "sites": [["Pt", "1a", 0, 0, 0], ["O", "2d", "1/3", "2/3", 0.2308]], "relaxed_in": "r²SCAN+rVV10", "starting_structure": "a calculated one from the Materials Project"}, "values": {"electronic_permittivity": 6.97, "refractive_index": 2.64, "principal_refractive_indices": [1.839, 2.961, 2.961], "birefringence": 1.121, "reflectance_below_the_gap": 0.203, "electronic_polarisability_Å3_per_formula_unit": 5.4, "electronic_permittivity_tensor": [[8.77, 0, 0], [0, 8.77, 0], [0, 0, 3.38]], "born_charges_e": [{"site": "Pt", "mean": 3.56, "tensor": [[4.82, 0, 0], [0, 4.82, 0], [0, 0, 1.03]]}, {"site": "O", "mean": -1.78, "tensor": [[-2.41, 0, 0], [0, -2.41, 0], [0, 0, -0.52]]}]}, "ground_state": {"method": "r²SCAN+rVV10", "program": "dft", "energy_above_hull_meV_per_atom": 69, "magnetic_order": "none"}, "notes_on_the_results": {"notes": ["The remaining notes are on the crystal's structure and ground state.", "The crystal lies 69 meV per atom above another structure of this formula, a measured one (COD 1530633) in space group Pnnm."]}, "run_times": {"this_property": ["HSE06 single point (3 atoms, 144 k-points): 6 s on 16 vCPUs (AMD EPYC).", "HSE06 DFPT permittivity and Born charges with their ground state (3 atoms, 144 k-points, further k-points of its own for the field's response): 15 s on 16 vCPUs (AMD EPYC).", "Together these used 5.6 vCPU-minutes."]}}